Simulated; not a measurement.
{"formula": "NaCa2Si3O8(OH)", "space_group": "P-1", "property": "spin–orbit splittings at the band edges", "method": {"name": "r²SCAN with spin–orbit coupling", "program": "dft", "known_error": "In our tests on 11 semiconductors with no atom heavier than tellurium, r²SCAN's split-off energies were typically 5% under the measured ones (in Carrier and Wei, arXiv:cond-mat/0403409), while its gaps are usually too narrow, and its spin splittings have had only one test against measurement (Sakano et al., arXiv:1205.3005)."}, "notes": ["The bands, and so the gap, were made self-consistent with spin–orbit coupling, with no atom moved.", "The crystal has an inversion, which with time reversal keeps every level twofold, so no band's spins are split.", "Coordinates of k are in the reciprocal axes of the conventional cell.", "The remaining notes are on the crystal's structure and ground state.", "The gap in r²SCAN is typically 20 to 30% too narrow, by our tests."], "values": {"r²SCAN_gap_without_the_coupling_eV": 5.67, "r²SCAN_gap_with_the_coupling_eV": 5.67, "valence_top_at": "near k = (0.17, 0.42, −0.33)", "conduction_bottom_at": "Γ", "valence_spin_splitting_meV": 0, "valence_spin_splitting_coefficient_α_eV_Å": 0, "conduction_spin_splitting_meV": 0, "conduction_spin_splitting_coefficient_α_eV_Å": 0}, "structure": {"cell": {"a": 7.027, "b": 7.033, "c": 7.971, "alpha": 102.44, "beta": 95.27, "gamma": 90.71}, "sites": [["Na", "2i", 0.1579, 0.2444, 0.4459], ["Ca", "2i", 0.3572, 0.9049, 0.1441], ["Ca", "2i", 0.3588, 0.4159, 0.1528], ["H", "2i", 0.032, 0.1354, 0.1639], ["Si", "2i", 0.1536, 0.5466, 0.784], ["Si", "2i", 0.1637, 0.0989, 0.7797], ["Si", "2i", 0.3552, 0.7645, 0.5486], ["O", "2i", 0.0405, 0.9946, 0.1858], ["O", "2i", 0.0431, 0.3464, 0.1808], ["O", "2i", 0.1137, 0.3085, 0.7346], ["O", "2i", 0.2256, 0.5895, 0.6022], ["O", "2i", 0.2263, 0.9644, 0.5986], ["O", "2i", 0.3224, 0.6038, 0.9388], ["O", "2i", 0.3267, 0.1125, 0.936], ["O", "2i", 0.3746, 0.7132, 0.3458], ["O", "2i", 0.4461, 0.2028, 0.3296]], "relaxed_in": "r²SCAN", "starting_structure": "a measured one from the Crystallography Open Database"}, "ground_state": {"method": "r²SCAN", "program": "dft", "energy_above_hull_meV_per_atom": 0, "magnetic_order": "none"}, "notes_on_the_results": {"notes": ["Without the coupling, neither edge is a threefold level that lies clear of the other bands, so no split-off energy is given."]}, "run_times": {"this_property": ["r²SCAN+SOC single point with band energies (32 atoms, 24 k-points, with a search for the band edges over many further k-points): 30 s on 16 vCPUs (AMD EPYC)."]}}